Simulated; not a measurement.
{"formula": "Ba2YO3F", "space_group": "P4/nmm", "property": "refractive index and optical absorption", "method": {"name": "r²SCAN by independent particles, moved to HSE06's gap, without excitons, local fields, phonons or spin–orbit coupling", "program": "dft", "known_error": "In our tests on 54 crystals with direct gaps over 1.2 eV, it missed the refractive index measured below the gap by 3% on average, while Abbe numbers were about a quarter too high, and absorption near the edge was often only half the measured."}, "notes": ["The remaining notes are on the crystal's structure and ground state.", "The gap in r²SCAN is typically 20 to 30% too narrow, by our tests."], "caution": "Some of these results are doubtful; see the notes after them.", "structure": {"origin_choice": 2, "cell": {"a": 4.367, "c": 13.661}, "sites": [["Ba", "2c", 0.25, 0.25, 0.1017], ["Ba", "2c", 0.25, 0.25, 0.38], ["Y", "2c", 0.25, 0.25, 0.7595], ["O", "2c", 0.25, 0.25, 0.919], ["O", "4f", 0.75, 0.25, 0.2642], ["F", "2c", 0.25, 0.25, 0.5746]], "relaxed_in": "r²SCAN", "starting_structure": "a calculated one, made by putting other elements into a structure from the Materials Project or the Crystallography Open Database and relaxing it with the learned potential PET-OMat"}, "values": {"refractive_index_at_long_wavelengths": 1.83, "electronic_permittivity": 3.34, "refractive_index_at_589_nm": 1.86, "refractive_index_at_589_nm_by_polarisation": {"across c": 1.85, "along c": 1.87}, "birefringence_at_long_wavelengths": 0.02, "birefringence_at_589_nm": 0.02, "abbe_number": 41, "onset_of_direct_absorption_at_1_per_μm_eV": 5.49, "onset_above_band_gap_eV": 0.55, "onset_of_direct_absorption_at_10_per_μm_eV": 6.27, "direct_absorption_at_589_nm_per_μm": 0, "efficiency_of_an_ideal_solar_cell_0.5_μm_thick_by_direct_absorption_percent": 0.0}, "ground_state": {"method": "r²SCAN", "program": "dft", "energy_above_hull_meV_per_atom": 7, "magnetic_order": "none"}, "notes_on_the_results": {"notes": ["Every transition is moved up by 1.07 eV, which makes the least direct gap 4.95 eV, as in HSE06. That is also its band gap, to within 0.02 eV.", "The transition across r²SCAN's least direct gap, at Γ, is weak: its Kane energy 2|p|²/m is 0.03 eV, as a mean over polarisations (0.05 across c and 0.00 along c). That is summed over the 4 transitions within about 0.03 eV of the lowest. The first transition at that point whose mean Kane energy is 1 eV or more lies 0.94 eV higher.", "Direct absorption that is under 1 per μm, but can still matter in a thick piece, begins at the least direct gap of 4.95 eV.", "Some polarisation reaches 1 per μm at 5.48 eV, and at 5.95 eV all of them do, a spread of 0.47 eV. By axis, it is first reached at 5.48 eV across c and 5.95 eV along c.", "Up to 12 eV, the mean ε₂, smoothed, has peaks of 4.5 at 8.2 eV and 4.0 at 10.1 eV.", "Spin–orbit coupling, which is left out, narrows the band gap by 0.05 eV, and may move the onsets by as much.", "The onsets share the error of HSE06's gap. In our tests on crystals other than halides to which it gave 4 to 6 eV, HSE06 missed 14 measured band gaps by 0.4 eV on average, nearly always too narrow, and 28 edges of absorption by as much, either way."]}, "run_times": {"this_property": ["HSE06 single point with band energies (14 atoms, 18 k-points, bands at 5 k-points): 14 s on 16 vCPUs (AMD EPYC).", "r²SCAN single point with independent-particle optics, 2 runs (14 atoms, 64 k-points): 17 s (1 k-point for the optics, 58 empty bands) and 6.6 min (82 empty bands) on 4 vCPUs (AMD EPYC).", "Together these used 31 vCPU-minutes."]}}